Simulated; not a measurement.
{"formula": "CrFeRh4Ga2", "space_group": "P4/mmm", "property": "optical response and colour of a metal", "method": {"name": "r²SCAN", "program": "dft", "known_error": "In our tests on 21 metals, its reflectance near 633 nm missed the measured one by 4 percentage points in the median, but by 19 to 28 in copper, TiN and AuAl₂, and in an earlier test by 38 in VN."}, "notes": ["The spectrum is that of independent particles, without local fields or spin–orbit coupling. The free electrons' damping isn't calculated, but taken as 0.1 eV. The transitions between bands are smeared by 0.1 eV, and their lifetimes, which would smooth peaks and dips, are left out.", "A reflectance is a flat surface's at normal incidence, and the colour is that of its mirror reflection in daylight. They and ε are means over polarisations. The film is free-standing and has that mean ε, and the sunlight is AM1.5G. The sphere is far smaller than the wavelength, and a value for a range is a mean over photon energy.", "These are the figures of the magnetic order that is given, and can change much with that order. The plasma energy and colour can be far off if the moments are false.", "The lowest plasmon is taken as the first energy at which ε₁ rises through zero with an ε₂ under 2, or under 5 if that zero is sharp. The strongest peak of energy loss can lie far higher. Over 8 eV ε₁ often grazes zero, so the plasmon can be many eV wide, and another zero could have counted. Its energy hasn't been tested against measurement.", "The remaining notes are on the crystal's structure and ground state.", "r²SCAN can give a metal moments that are too large, or that the real one lacks, and can choose the wrong order."], "structure": {"cell": {"a": 4.258, "c": 5.959}, "sites": [["Cr", "1a", 0, 0, 0], ["Fe", "1d", 0.5, 0.5, 0.5], ["Rh", "4i", 0, 0.5, 0.2528], ["Ga", "1b", 0, 0, 0.5], ["Ga", "1c", 0.5, 0.5, 0]], "relaxed_in": "r²SCAN", "starting_structure": "a calculated one from the Open Quantum Materials Database"}, "values": {"unscreened_plasma_energy_of_free_electrons_eV": 1.95, "least_unscreened_plasma_energy_over_polarisations_eV": 1.87, "polarisation_of_plasmon_and_onset": "none, as they are those of the mean ε", "lowest_plasmon_eV": 14.62, "interband_onset_eV": null, "reflectance_percent": {"450 nm": 54, "550 nm": 54, "633 nm": 54, "650 nm": 54}, "permittivity_at_633_nm": {"ε1": 8.7, "ε2": 26}, "interband_ε2": {"0.5 eV": 47, "0.75 eV": 32, "1 eV": 28, "1.25 eV": 29, "1.5 eV": 30, "2 eV": 26, "3 eV": 20, "5 eV": 7.9}, "colour_CIELAB": {"L*": 78, "a*": 0, "b*": 1, "C*": 1}, "sunlight_absorbed_by_an_opaque_piece_percent": 45, "daylight_through_a_10_nm_film_percent": 18, "width_of_hyperbolic_range_eV": 0.0, "absorption_of_a_small_sphere_in_water_um2_per_um3": {"400 to 700 nm": 11, "700 to 1350 nm": 3.6}, "mean_interband_ε2_from_800_to_2500_nm": 31}, "ground_state": {"method": "r²SCAN", "program": "dft", "energy_above_hull_meV_per_atom": 0, "magnetic_order": "ferromagnetic"}, "notes_on_the_results": {"notes": ["The free electrons' plasma energy is 1.95 eV (2.0 across c and 1.9 along c). The mean ε₁ first rises through zero at 0.17 eV, but with an ε₂ of 162 that is too damped to count as a plasmon. The lowest zero that is sharp, or has little loss, is the plasmon at 14.62 eV.", "The mean ε₂ of the transitions between bands is already over 1 at 0.3 eV, the lowest energy that is looked at, so no onset is given. A clear window, in which it stays under 1 just above the plasmon, is looked for only where the plasmon lies under 5 eV.", "At 633 nm, depending on the polarisation, it reflects 55% across c and 51% along c, a contrast of 4 points.", "The absorption of a small sphere of it in water has no strong, clear peak between 0.5 and 5 eV, but rises to 66 μm² per μm³ by 5 eV. The sphere's plasmon needs ε₁ near −3.5 and a small ε₂.", "From 6.99 eV to 7.45 eV, ε₁ is negative for one polarisation and positive for another, and that is the widest of several such stretches. But to count as hyperbolic it has to be larger in size than ε₂ in both, and no such range is 0.05 eV wide. Within that stretch it comes nearest at 7.37 eV, where ε is 0.15 + 4.7i across c and −0.15 + 4.3i along c."]}, "run_times": {"this_property": ["r²SCAN single point with independent-particle optics (8 atoms, 768 k-points, 384-point k-mesh for the optics, 134 bands, k·p interpolation between the k-points, spin-polarised): 2.7 min on 4 vCPUs (AMD EPYC)."]}}